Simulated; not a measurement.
{"film": "amorphous In–Ga–Zn oxide (In:Ga:Zn = 1:1:2)", "defect": "one added H", "method": "Plane-wave PAW DFT in VASP 6.6.1, with the potentials In_d, Ga_d_GW, Zn, O and H, at 450 eV, in a periodic amorphous cell of about 72 metal atoms, made self-consistent at the one k-point (¼, ¼, ¼). Each run begins with a rough one in PBEsol, which in a charged cell gives a BRMIX warning, as it starts from neutral atoms. Every run is a single point at a structure that r²SCAN relaxed in our DFT code, in a cell that a learned potential had quenched. A defect's structure is a minimum from a search about one site. It needn't be the lowest there, nor its charge the stable one. The cell has one defect for about 100 O, and a uniform background cancels any charge. Its O are matched to the perfect film's by the least movement, which also names any vacant site, and a distance from the defect is from the nearest of that site and its H. r²SCAN and LAK are meta-GGAs, and HSE06 is a screened hybrid. A quadrupole coupling, as NMR sees it, is C_Q = eQV_zz/h, where V_zz is the largest principal value in size of the electric field gradient at the nucleus, with the atoms at rest and no spin. η is that tensor's asymmetry, from 0 to 1, and near 1 the sign of C_Q means little. Q is 2.85783 for ²H, −25.58 for ¹⁷O, 772 for ¹¹⁵In, 107 for ⁷¹Ga and 122 for ⁶⁷Zn, in mb (Pyykkö, Mol. Phys. 116, 1328, 2018), the last good to 8%. The cores are frozen, so their polarisation is left out. The atoms described are any H, any hydroxyl's O, the nearest metal to any H on metal and, where electrons are trapped, the nearby metal or pair of metals whose spheres gain most s electrons in r²SCAN. Beside an H, those must also match the metals that hold the electrons in our DFT code. If that leaves no O or no metal, the most changed one is added, which is that within 4 Å whose 1s level the defect moves most, up or down. In, Ga and Zn count as bonded to O within 2.65, 2.35 and 2.5 Å, and to H within 2.45, 2.2 and 2.25, and H to O within 1.3.", "film's_making": "The film is modelled by 8 cubic, periodic and stoichiometric cells of 162 atoms, with no surface and no hydrogen of their own. A learned potential cooled each from a melt, at 30 K/ps from 1,900 to 700 K, at no pressure. Most compositions were cooled more slowly, but those like this one then tend to crystallise. r²SCAN relaxed the cells to zero pressure, though a cube keeps a shear stress of about 1 GPa, and aged them: it put a vacancy (neutral, and +2) or a proton at each O, or a hydride beside each metal atom, relaxed, undid that and relaxed again, and kept any form that was over 0.04 eV lower with no O–O or metal–metal bond. A wider search can still find lower ones. A sputtered or ALD film isn't made so, and its structure may differ.", "known_errors": "Against PySCF's r²SCAN with all electrons in 11 small molecules, the gradients at In, Ga and Zn were on average 10 to 12% too small with the usual potentials, and 2 to 4% with semicore ones, which free the next s and p shells. With either they were about 4% too small at O, and 3% too large at H. In four cells of amorphous InGaZnO₄, semicore potentials raised In's by 10%, Ga's by 9% and Zn's by 4%. No value here is corrected for that. In five defects' cells with the usual potentials, a cutoff of 600 eV or four k-points moved an element's in r²SCAN by under 1% on average. No larger cell was tried, and no second code has repeated a film.", "lab_check": "Against seven measured couplings of Zn, Ga and O in crystalline oxides and hydroxides, r²SCAN's median miss was 20%, which misses our bar of 15%, LAK's 20% and HSE06's 18%. r²SCAN's were 20 to 26% too small at three Ga, 43% at the one Zn, and up to 17% too large at three O. With semicore potentials, which we tried afterwards, its median miss was 18%. We found none at In or H, or in a film.", "series": "Quadrupole couplings: added H atoms in amorphous In–Ga–Zn oxide (In:Ga:Zn = 1:1:2)", "cell": {"name": "cell 2, site 103", "atoms_with_no_defect": "In18 Ga18 Zn36 O90", "side_Å": 12.79, "film's_density_g/cm³": 5.67}, "charge": "+1", "hydrogen_is": "a hydroxyl", "atoms_within_4_Å_of_the_defect_or_described_below,_by_their_numbers_in_this_cell,_xyz_in_Å": "H 162: 0.00 0.00 0.00; O 82: 0.04 -0.68 -0.75; O 103: 0.01 1.30 0.95; Zn 39: 0.77 0.49 -2.10; Ga 22: 1.02 -2.19 -0.22; Ga 33: -0.73 0.61 2.50; O 151: -2.08 -0.52 1.78; Zn 53: -0.90 2.73 -0.10; O 105: 2.30 -1.65 0.94; Zn 52: 2.01 -0.37 2.31; O 141: -2.43 1.77 -0.82; O 73: 2.26 1.67 -1.39; In 9: -3.21 0.27 0.22; In 16: 1.82 2.63 0.51; O 143: -0.32 -3.29 0.28; O 98: 0.44 -0.48 3.40; O 83: -3.07 -1.11 -1.27; In 6: -2.12 -2.87 -0.61; O 85: 2.66 1.60 2.19; O 87: 0.18 1.84 -3.35; O 88: 0.62 3.65 -1.06; O 123: 1.45 -0.69 -3.53", "about_this_form": ["The film doesn't go back once this defect is undone, so its changes include a lasting rearrangement."], "nuclei": [{"nucleus": "²H of atom 162", "is": "a hydroxyl's H", "neighbours_(and_how_many_O_each_metal_has)": "nearest O at 1.012 and 1.61 Å; its O has Ga at 1.87 Å (4 O), Zn at 1.93 Å (4 O)", "C_Q_MHz": {"r²SCAN": 0.168, "LAK": 0.165, "HSE06": 0.167}, "η": {"r²SCAN": 0.1, "LAK": 0.1, "HSE06": 0.1}}, {"nucleus": "¹⁷O of atom 82", "is": "a hydroxyl's O", "neighbours_(and_how_many_O_each_metal_has)": "Ga at 1.87 Å (4 O), Zn at 1.93 Å (4 O); H at 1.012 Å", "from_the_defect_Å": 1.01, "in_the_perfect_film": "Ga at 1.82 Å (4 O), Zn at 1.94 Å (4 O), In at 2.10 Å (5 O)", "moved_from_there_Å": 1.06, "in_the_perfect_film_in_r²SCAN": {"C_Q_MHz": 4.74, "η": 0.52}, "C_Q_MHz": {"r²SCAN": 4.79, "LAK": 4.71, "HSE06": 4.91}, "η": {"r²SCAN": 0.81, "LAK": 0.91, "HSE06": 0.81}}, {"nucleus": "¹¹⁵In of atom 16", "is": "the most changed metal within 4 Å", "neighbours": "O at 2.14, 2.16, 2.17, 2.23, 2.28 and 2.31 Å; nearest metal Zn at 2.79 Å", "from_the_defect_Å": 3.24, "in_the_perfect_film": "O at 2.12, 2.13, 2.17, 2.19, 2.24 and 2.28 Å; nearest metal Zn at 3.02 Å", "moved_from_there_Å": 0.12, "in_the_perfect_film_in_r²SCAN": {"C_Q_MHz": 135, "η": 1.0}, "C_Q_MHz": {"r²SCAN": -112, "LAK": -111, "HSE06": -119}, "η": {"r²SCAN": 0.68, "LAK": 0.67, "HSE06": 0.67}}], "other_atoms_within_4_Å": {"columns": "the atom (and its neighbours), its distance from the defect in Å, C_Q in MHz in the perfect film in r²SCAN, the same here in r²SCAN, LAK and HSE06, and η here in r²SCAN", "rows": ["O 103 (InGaZn, was InGaZn2) 1.61 -3.68 -4.03 -3.80 -4.23 0.54", "Zn 39 (4 O) 2.29 23.9 -17.5 -17.5 -18.1 0.89", "Ga 22 (4 O) 2.42 -12.4 18.0 17.8 18.4 0.69", "Ga 33 (4 O) 2.67 -14.1 16.5 16.5 17.3 0.33", "O 151 (InGa2) 2.79 4.11 5.35 4.94 5.61 0.14", "Zn 53 (5 O) 2.87 18.0 32.5 33.2 32.8 0.11", "O 105 (Ga2Zn) 2.99 4.94 4.75 4.36 4.97 0.06", "Zn 52 (4 O) 3.09 21.2 19.9 20.2 20.4 0.57", "O 141 (InGaZn) 3.12 4.68 4.18 3.84 4.35 0.71", "O 73 (InGaZn2) 3.13 -2.00 -2.21 -2.02 -2.38 0.33", "In 9 (4 O, was 5 O) 3.23 309 196 193 206 0.69", "O 143 (In2Ga) 3.32 4.31 4.99 4.60 5.28 0.23", "O 98 (GaZn2) 3.46 4.40 -3.18 -2.93 -3.35 0.91", "O 83 (In2Ga) 3.50 6.29 6.04 5.65 6.27 0.61", "In 6 (5 O) 3.62 -190 273 268 287 0.90", "O 85 (InGaZn2) 3.80 -2.31 -2.31 -2.14 -2.52 0.64", "O 87 (InGaZn2) 3.83 2.65 -2.43 -2.21 -2.54 0.60", "O 88 (In2GaZn, was In2Ga) 3.85 3.55 2.45 2.32 2.56 0.11", "O 123 (In2Zn2) 3.88 3.80 -1.74 -1.63 -1.85 0.77"]}, "run_times": ["r²SCAN ground state, with core levels and field gradients, in VASP, 2 runs (162 to 163 atoms): 453 to 608 s each on 16 vCPUs (AMD EPYC, Intel Xeon).", "LAK ground state, with core levels and field gradients, in VASP (163 atoms): 730 s on 16 vCPUs (AMD EPYC).", "HSE06 ground state, with core levels and field gradients, in VASP (163 atoms): 2,513 s on 16 vCPUs (AMD EPYC)."]}